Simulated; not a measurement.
{"formula": "Mg6Ni2Ga", "space_group": "Immm", "property": "electric field gradients and quadrupole couplings", "method": {"name": "r²SCAN", "program": "our DFT code", "known_error": "In our tests on 74 crystals, 83 quadrupole couplings of various elements lay typically 10% from the measured ones, and within 25% four times in five, though small ones can be far off."}, "notes": ["The gradients are for atoms at rest. Vzz is the tensor's principal value of largest size. A coupling is the size of eQVzz/h, for the isotope's tabulated quadrupole moment Q (Stone, IAEA, INDC(NDS)-0833, 2021). A site's number counts its element's sites in the structure's order."], "caution": "Some of these results are doubtful; see the notes after them.", "values": {"sites": {"Mg1": {"Vzz_1e21_V_per_m2": -0.38, "asymmetry": 0.43, "isotope": "25Mg", "quadrupole_coupling_size_MHz": 1.82, "highest_NQR_line_MHz": 0.529}, "Mg2": {"Vzz_1e21_V_per_m2": 1.53, "asymmetry": 0.38, "isotope": "25Mg", "quadrupole_coupling_size_MHz": 7.35, "highest_NQR_line_MHz": 2.15}, "Mg3": {"Vzz_1e21_V_per_m2": -2.51, "asymmetry": 0.02, "isotope": "25Mg", "quadrupole_coupling_size_MHz": 12.1, "highest_NQR_line_MHz": 3.63}, "Ni1": {"Vzz_1e21_V_per_m2": -1.82, "asymmetry": 0.61, "isotope": "61Ni", "quadrupole_coupling_size_MHz": 7.15, "highest_NQR_line_MHz": 3.79}, "Ni2": {"Vzz_1e21_V_per_m2": -2.59, "asymmetry": 0.56, "isotope": "61Ni", "quadrupole_coupling_size_MHz": 10.2, "highest_NQR_line_MHz": 5.34}, "Ga1": {"Vzz_1e21_V_per_m2": -10.8, "asymmetry": 0.59, "Vzz_axis": "along a (towards a neighbouring Ni)", "isotope": "69Ga", "quadrupole_coupling_size_MHz": 44.6, "highest_NQR_line_MHz": 23.6}, "Ga2": {"Vzz_1e21_V_per_m2": -4.34, "asymmetry": 0.47, "Vzz_axis": "along c", "isotope": "69Ga", "quadrupole_coupling_size_MHz": 18.0, "highest_NQR_line_MHz": 9.31}}}, "structure": {"cell": {"a": 7.996, "b": 8.762, "c": 9.348}, "sites": [["Mg", "8l", 0, 0.1833, 0.1637], ["Mg", "8m", 0.301, 0, 0.2537], ["Mg", "8n", 0.3144, 0.2854, 0], ["Ni", "4e", 0.1913, 0, 0], ["Ni", "4i", 0, 0, 0.3787], ["Ga", "2b", 0, 0.5, 0.5], ["Ga", "2d", 0.5, 0, 0.5]], "relaxed_in": "r²SCAN", "starting_structure": "a calculated one from the Alexandria database"}, "ground_state": {"method": "r²SCAN", "program": "our DFT code", "energy_above_hull_meV_per_atom": 78, "magnetic_order": "none"}, "notes_on_the_results": {"notes": ["By Löwdin's projections, Ga1's p orbital along the axis of Vzz holds 1.18 electrons, and the two across it 1.15 each on average; Ga2's p orbital along the axis of Vzz holds 1.33 electrons, and the two across it 1.22 each on average. These counts move charge from anions to cations, so they compare only between sites with like neighbours, and to about 0.03 electron. In our tests an imbalance of under 0.2 electron followed the gradient poorly.", "The gradient at Ni1 and Ni2 is less sure than the known error says. In our repeats of gradients over 0.3 × 10²¹ V/m² that passed our other checks, our DFT code's and VASP's sizes differed by over a quarter at 17 of 48 sites of Ni and 12 of 44 of Ir, against 4% of all others.", "At Mg1, Mg2, Mg3, Ni1 and Ni2, a coarser mesh of k-points may change the gradient by up to a quarter, or by 0.04 × 10²¹ V/m² where it is small."]}, "run_times": {"this_property": ["Our DFT code, r²SCAN single point with electric field gradients, 2 runs (18 atoms): 10 s (288 k-points) and 18 s (9×9×9 k-mesh) on 16 vCPUs (AMD EPYC).", "Our DFT code, r²SCAN single point (18 atoms, 288 k-points): 37 s on 16 vCPUs (Intel Xeon).", "Together these used 17 vCPU-minutes."]}}